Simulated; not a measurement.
{"subject": "Segregation of Si in place of Mo to the coincidence interface of tetragonal MoSi2(110) with Ti-terminated TiN(111)", "series": ["Guests in place of Mo at the coincidence interface of tetragonal MoSi2(110) with Ti-terminated TiN(111), in which the guest changes", "Si in place of Mo at the interfaces of MoSi2 (C11b), in which the other material or the faces that meet changes"], "method": "Plane-wave PAW r²SCAN, at a cutoff of 510 eV, with no spin–orbit coupling, zero-point energy or entropy. The periodic cell has 135 sites and one guest for every 0.71 nm² of the interface, 9.0 Å from its images. Its size is fixed, and its second interface, whose atoms are held, is 13.6 Å away across the MoSi2. The learned potential PET-MAD proposed forms at the interface from 38 starts. r²SCAN relaxed 3 of those forms, mostly the likeliest to be lowest. The perfect crystal, in a cell of 81 sites, was searched likewise. A guest beside a vacancy wasn't tried, and a large one may lie lower there. Nor was it tried on the sites of the TiN or inside that, where it may lie lower. Relaxations ran to 0.015 eV/Å, looser than the program's default, on 6 k-points with a Gaussian smearing of 0.25 eV. Each energy is a single point on 35 k-points, at a smearing of 0.15 eV, with a search for lower electronic states, extrapolated to no smearing. In those the program solves a few k-points and interpolates to the rest, which isn't its default, and the search's trials take a coarser mesh. The other cells' meshes are about as dense. The other methods are such single points on r²SCAN's lowest structures, scaled to their own volume of MoSi2: PBEsol (480 eV, lengths × 0.9978) and RPBE (480 eV, lengths × 1.0101). Neighbours are an element's atoms up to 1.25 times as far as its nearest. A segregation energy is a form's energy less that of the guest's lowest form in the perfect crystal, so a negative one means that the interface binds it. The perfect crystal's lowest form was also relaxed in r²SCAN in a cell of 432 sites. That changes its lowest energy by -0.42 eV in r²SCAN, -0.34 eV in PBEsol and -0.31 eV in RPBE, and the segregation energies count from there. Whether the guest would dissolve or precipitate isn't tested.", "known_errors": "In our tests on 6 cases at interfaces, twice the area moved the lowest segregation energy by 0.04 eV on average (8% of the mean size, and at most 0.11 eV), and the change in the work of separation by 0.07 eV on average (8% of the mean size, and at most 0.18 eV). Harder searches on other potentials found a form over 0.05 eV lower, in the bulk or at the interface, in none of 20 random cases, and on the faces in 4 of 20. None of those tests had a compound wire or SiO2. In MoSi2 and WSi2 a defect's energy can converge slowly with the cell's size. So a weak binding's sign may differ at a lower coverage. ", "lab_check": "Too few measurements could be compared to pass or fail our segregation energies at interfaces. Against the only one, a loosely measured enthalpy at Al's interface with Al₂O₃, r²SCAN bound the guest too weakly, by 57% of the measured size.", "clean_interface": {"method": "r²SCAN", "surface_cells_of_wire_and_partner": [4, 9], "angle_between_their_shortest_lattice_vectors_deg": 0.1, "wire_strain_percent": 0, "partner_principal_strains_percent": [0.9, 0.6], "wire_thickness_A": 13.6, "partner_thickness_A": 9.6, "wire_atoms_in_a_full_layer": 12, "wire_atoms_added_at_the_interface": 0, "wires_outer_layers": [{"atoms": 12, "spacing_from_the_partners_first_layer_A": 2.34}], "pairs_across_the_interface": {"Mo-N": {"shortest_A": 3.6}, "Mo-Ti": {"shortest_A": 2.52, "within_3.77_A": {"pairs_per_nm2": 24.0, "mean_A": 3.26}}, "Si-N": {"shortest_A": 3.49}, "Si-Ti": {"shortest_A": 2.47, "within_3.25_A": {"pairs_per_nm2": 19.8, "mean_A": 2.66}}}, "work_of_separation_J_m2": 4.33, "work_of_parting_one_layer_within_the_wire_J_m2": 3.93, "found_by": "learned potentials' searches over translations and the number of the wire's formula units, with the lowest forms relaxed in r²SCAN. The orientation and termination were chosen, and the interface was kept sharp."}, "in_the_perfect_crystal": [{"form": "in place of Mo", "r²SCAN": {"site_without_the_guest": {"neighbours": "10 Si at a mean 2.60 Å and 4 Mo at a mean 3.20 Å", "Voronoi_volume_A3": 13.3}, "guest_off_that_site_A": 0.4, "guest_to_neighbours_A": {"Si": [2.43, 2.43, 2.63, 2.64, 2.68, 2.68, 2.68, 2.69, 2.97, 2.97], "Mo": [2.92, 2.92, 3.54, 3.54]}, "guest_Voronoi_volume_A3": 13.9, "largest_move_of_the_host_A": 0.17, "guest_Bader_charge_e": 0.02, "guest_Hirshfeld_moment_muB": 0.0}, "PBEsol": {"guest_Hirshfeld_moment_muB": 0.0}, "RPBE": {"guest_Hirshfeld_moment_muB": 0.0}}], "at_the_interface": [{"form": "in place of Mo, 1.1 Å from the plane (the roomiest site)", "such_places_per_nm2": 1.41, "r²SCAN": {"site_without_the_guest": {"neighbours": "1 Ti at a mean 2.52 Å, 8 Si at a mean 2.64 Å and 2 Mo at a mean 3.20 Å", "Voronoi_volume_A3": 14.4}, "guest_off_that_site_A": 0.44, "guest_to_neighbours_A": {"Si": [2.35, 2.41, 2.64, 2.78, 2.78, 2.81, 2.81], "Ti": [2.58], "Mo": [2.86, 2.86]}, "guest_Voronoi_volume_A3": 14.3, "largest_move_of_the_host_A": 0.37, "guest_Bader_charge_e": -0.51, "guest_Hirshfeld_moment_muB": 0.0, "segregation_energy_eV": -3.77}, "PBEsol": {"guest_Hirshfeld_moment_muB": 0.0}, "RPBE": {"guest_Hirshfeld_moment_muB": 0.0}}, {"form": "in place of Mo, 1.0 Å from the plane", "such_places_per_nm2": 2.82, "r²SCAN": {"site_without_the_guest": {"neighbours": "8 Si at a mean 2.60 Å, 4 Ti at a mean 3.14 Å and 2 Mo at a mean 3.19 Å", "Voronoi_volume_A3": 14.0}, "guest_off_that_site_A": 0.61, "guest_to_neighbours_A": {"Si": [2.37, 2.46, 2.51, 2.72, 2.9, 2.91, 2.92], "Ti": [2.58, 2.63, 2.9], "Mo": [2.96]}, "guest_Voronoi_volume_A3": 14.3, "largest_move_of_the_host_A": 0.3, "guest_Bader_charge_e": -0.47, "guest_Hirshfeld_moment_muB": 0.0, "segregation_energy_eV": -2.22}}, {"form": "in place of Mo, 3.4 Å from the plane (the tightest site)", "such_places_per_nm2": 1.41, "r²SCAN": {"site_without_the_guest": {"neighbours": "10 Si at a mean 2.60 Å and 4 Mo at a mean 3.19 Å", "Voronoi_volume_A3": 13.2}, "guest_off_that_site_A": 0.47, "guest_to_neighbours_A": {"Si": [2.39, 2.47, 2.51, 2.58, 2.59, 2.65, 2.74, 2.87, 2.95], "Mo": [2.78, 2.86]}, "guest_Voronoi_volume_A3": 13.6, "largest_move_of_the_host_A": 0.21, "guest_Bader_charge_e": -0.04, "guest_Hirshfeld_moment_muB": 0.0, "segregation_energy_eV": -0.31}}], "lowest_form": {"segregation_energy_eV": {"r²SCAN": -3.77, "PBEsol": -3.46, "RPBE": -3.41}, "agreement": "The methods agree on the sign. In r²SCAN, PBEsol and RPBE the interface binds the guest. They span 0.36 eV, or 10% of the largest."}, "cohesion": {"method": "The cell is parted between its two materials by 13 Å of vacuum, with a dipole correction, and relaxed. The change in the work of separation is the guest's energy on the faces less that in its lowest form at the interface (Rice and Wang's measure), so a positive one strengthens it and a negative one embrittles it. This is ideal brittle parting, with no plasticity, and it matters only as far as the guest gathers there. r²SCAN relaxed 3 of the potential's forms on the faces. The two materials stay joined at the cell's second interface.", "lab_check": "This sort missed its lab check, of the sign of a guest's effect on adhesion. With the guest in the lowest form that counted on either face, r²SCAN (in some cases r²SCAN+rVV10) had the right sign in 12 of 13 cases where it lowers a measured adhesion, and in 6 of 11 where it raises one (3 of 11 before we found values on oxides' faces unsound, and stopped counting them). With the guest kept on the wire's face those were 9 of 13 and 9 of 11. Most of the measurements are loose, and a bare face can be far more reactive than a real one.", "doubts": ["Some of these results are doubtful; see the notes after them."], "with_the_guest_on_the_face_of_the_wire": {"form": "in place of Mo, 0.2 Å beneath the outermost plane of the face of MoSi2", "r²SCAN": {"site_without_the_guest": {"neighbours": "8 Si at a mean 2.59 Å and 2 Mo at a mean 3.15 Å"}, "guest_to_neighbours_A": {"Si": [2.5, 2.5, 2.72, 2.72, 2.73, 2.74, 2.74, 2.74], "Mo": [3.0, 3.0]}, "largest_move_of_the_host_A": 0.15, "guest_Bader_charge_e": -0.21, "guest_Hirshfeld_moment_muB": 0.0, "change_in_work_function_eV": 0.25, "segregation_energy_eV": -4.21}, "PBEsol": {"guest_Hirshfeld_moment_muB": 0.0}, "RPBE": {"guest_Hirshfeld_moment_muB": 0.0}, "change_in_work_of_separation_eV_per_guest": {"r²SCAN": -0.44, "PBEsol": -0.55, "RPBE": -0.44}, "at_this_coverage": {"r²SCAN": {"J_m2": -0.1, "percent_of_the_clean_work": -2.3}}, "agreement": "The methods agree on the sign. In r²SCAN, PBEsol and RPBE it lowers the work of this parting, which isn't the easiest. They span 0.11 eV, or 20% of the largest."}, "with_the_guest_on_the_face_of_the_other_material": {"form": "1.9 Å beyond the outermost plane of the face of TiN, with one Mo site left empty on the other face", "r²SCAN": {"site_without_the_guest": {"neighbours": "8 Si at a mean 2.59 Å and 2 Mo at a mean 3.15 Å"}, "guest_to_neighbours_A": {"Ti": [2.52, 2.52, 2.52], "N": [3.46, 3.46, 3.46]}, "largest_move_of_the_host_A": 0.06, "guest_Bader_charge_e": -1.16, "guest_Hirshfeld_moment_muB": 0.05, "change_in_work_function_eV": 0.23, "segregation_energy_eV": -4.38}, "PBEsol": {"guest_Hirshfeld_moment_muB": 0.01}, "RPBE": {"guest_Hirshfeld_moment_muB": 0.03}, "change_in_work_of_separation_eV_per_guest": {"r²SCAN": -0.61, "PBEsol": -0.46, "RPBE": -0.59}, "at_this_coverage": {"r²SCAN": {"J_m2": -0.14, "percent_of_the_clean_work": -3.2}}, "agreement": "The methods agree on the sign. In r²SCAN, PBEsol and RPBE it lowers the work of separation of the interface. They span 0.15 eV, or 25% of the largest."}, "notes_on_the_results": {"doubts": ["In r²SCAN, PBEsol and RPBE, on the faces, the cell without the guest is magnetic, and the guest can change its moments.", "The clean MoSi2 parts more easily within itself, so this isn't where the joint would break, and its own atoms may also gain by staying on the other face."]}}, "structure": {"about": "The lowest form at the interface, relaxed in r²SCAN, in Å, from the guest outwards. The interface is normal to z.", "cell": [[9.035, 0.0, 0.0], [4.496, 7.837, 0.0], [1.122, 0.65, 23.159]], "atoms": "Si 0.00 0.00 0.00; Si 1.12 0.65 -1.96; Si -1.23 -0.71 -1.95; Ti -0.08 -0.04 2.58; Si 2.22 1.29 0.60; Si 2.28 -1.46 0.62; Si -0.13 2.71 0.62; Si -0.02 -2.74 0.60; Si -2.39 1.34 0.60; Mo 1.04 -1.96 -1.81; Mo -1.18 1.88 -1.81; Si -2.57 -1.49 0.71; Si 3.33 -0.69 -1.83; Si 1.06 3.23 -1.83; Si -1.19 -3.31 -1.82; Si -3.46 0.61 -1.82; Ti 2.92 -0.04 2.78; Ti 1.42 2.55 2.78; Ti 1.44 -2.63 2.80; Ti -1.57 2.56 2.80; Mo -0.07 -0.04 -4.11; Ti -1.56 -2.64 2.78; Ti -3.07 -0.04 2.78; N 1.41 -0.90 3.89; N -0.08 1.67 3.89; Mo 3.31 1.92 -1.89; N -1.55 -0.90 3.89; Mo -3.43 -1.98 -1.86; Mo 4.42 -0.03 0.37; Mo 2.18 3.85 0.37; Si 2.18 -1.35 -4.12; Si -0.08 2.57 -4.12; Si -0.05 -2.65 -4.12; Si -2.32 1.27 -4.12; Si 2.21 1.28 -4.18; Si -2.34 -1.35 -4.16; Si 4.45 2.58 0.18; N 2.93 1.70 3.89; N -0.06 -3.52 3.89; N -3.09 1.70 3.89; Ti 1.41 0.82 5.09; Si -4.63 -2.68 0.14; Ti -0.07 -1.76 5.09; Ti -1.57 0.82 5.09; Ti 4.42 2.56 2.67; Ti -4.57 -2.64 2.63; N -3.08 -3.52 3.89; N -4.59 -0.92 3.89; Ti 2.96 -1.79 5.10; Ti -0.08 3.46 5.10; Mo -2.32 -3.95 -4.12; Mo -4.58 -0.04 -4.12; Ti -3.09 -1.79 5.09; N -0.07 -0.04 6.36; Si 1.06 0.61 -6.40; Si -1.17 -0.68 -6.39; Si 4.42 2.56 -4.12; Si -4.56 -2.64 -4.12; Si 5.59 3.24 -1.89; Mo 1.07 -2.00 -6.37; Mo -1.20 1.92 -6.37; Ti 4.45 0.85 5.06; Ti 2.95 3.44 5.06; Si -5.74 -3.33 -1.91; N 2.94 -0.05 6.33; N 1.41 2.58 6.33; N 1.45 -2.64 6.33; N -1.57 2.58 6.33; N -1.58 -2.64 6.32; N -3.08 -0.06 6.32; Si 3.34 -0.68 -6.40; Si 1.07 3.23 -6.40; Si -1.20 -3.32 -6.40; Si -3.48 0.61 -6.40; Mo 3.32 1.92 -6.39; Mo -3.45 -2.00 -6.38; Mo 6.68 3.87 0.33; Ti 1.43 -0.91 7.62; Ti -0.08 1.69 7.62; Ti -1.56 -0.90 7.60; N -6.07 -3.52 3.89; N 4.44 2.57 6.30; Ti 2.92 1.69 7.53; N -4.58 -2.65 6.33; Ti -0.06 -3.51 7.53; Ti -3.07 1.70 7.53; Ti 5.93 3.43 5.07; Mo -0.05 -0.03 -8.63; Ti -4.58 -0.91 7.57; Ti -3.07 -3.52 7.57; Mo -6.84 -3.96 -4.11; N 1.44 0.83 8.78; N -0.06 -1.79 8.78; N -1.58 0.83 8.78; Si -2.35 -1.36 -8.61; Si 2.19 -1.34 -8.67; Si -0.08 2.57 -8.67; Si -0.05 -2.65 -8.67; Si -2.33 1.27 -8.67; Si 5.57 3.23 -6.39; Si 2.20 1.28 -8.72; Si -5.72 -3.31 -6.38; N 2.94 -1.78 8.80; N -0.08 3.44 8.80; N -3.08 -1.78 8.79; Mo -2.31 -3.96 -8.66; Mo -4.59 -0.03 -8.66; N 4.44 0.81 8.72; N 2.91 3.45 8.72; Ti -0.06 -0.03 10.00; Si -4.55 -2.64 -8.60; Si 4.43 2.57 -8.73; Ti -6.08 -3.52 7.58; Ti -3.09 -0.02 9.89; Ti -1.56 -2.67 9.89; Ti 2.95 -0.01 9.94; Ti 1.46 2.57 9.94; Ti 1.42 -2.68 9.93; Ti -1.62 2.57 9.93; Si -1.21 -0.70 -10.69; Ti 4.44 2.57 9.70; Si 1.02 0.59 -10.98; Mo 1.06 -1.99 -10.87; Mo -1.20 1.91 -10.87; N 5.96 3.45 8.72; Ti -4.59 -2.66 10.02; Si -1.22 -3.28 -10.99; Si -3.45 0.58 -10.99; Si 3.36 -0.76 -11.02; Si 1.01 3.29 -11.02; Mo -3.44 -1.99 -10.85; Mo 3.32 1.92 -10.94; Mo -6.85 -3.96 -8.62; Si -5.69 -3.29 -10.67; Si 5.64 3.27 -11.01"}, "run_times": ["relaxations with the learned potential PET-MAD, which propose the guest's sites, 3 runs (81 to 135 atoms): 64 to 170 s each on 16 vCPUs (AMD EPYC, Intel Xeon).", "r²SCAN relaxation, 8 runs (81 to 135 atoms): 62 to 322 s each on 8 vCPUs (AMD EPYC, Intel Xeon).", "r²SCAN single point, with a search for lower electronic states, in the DFT code, 4 runs (81 atoms): 231 to 407 s each on 8 vCPUs (AMD EPYC).", "PBEsol stresses of the perfect crystal, for its lattice, in the DFT code (3 atoms): 20 s on 16 vCPUs (AMD EPYC).", "PBEsol single point, with a search for lower electronic states, in the DFT code, 4 runs (81 atoms): 78 to 196 s each on 8 vCPUs (AMD EPYC, Intel Xeon).", "RPBE stresses of the perfect crystal, for its lattice, in the DFT code (3 atoms): 19 s on 16 vCPUs (AMD EPYC).", "RPBE single point, with a search for lower electronic states, in the DFT code, 4 runs (81 atoms): 99 to 221 s each on 8 vCPUs (AMD EPYC).", "r²SCAN single point, with a search for lower electronic states, in the DFT code, 7 runs (135 atoms): 35 to 201 s each on one H200.", "PBEsol single point, with a search for lower electronic states, in the DFT code, 4 runs (135 atoms): 19 to 64 s each on one H200.", "RPBE single point, with a search for lower electronic states, in the DFT code, 2 runs (135 atoms): 25 to 52 s each on one H200.", "RPBE single point, with a search for lower electronic states, in the DFT code, 5 runs (135 to 432 atoms): 20 to 66 s each on one H100.", "r²SCAN relaxation, 3 runs (135 atoms): 27 to 53 s each on one H200.", "r²SCAN relaxation, 2 runs (135 to 432 atoms): 27 to 30 s each on one H100.", "r²SCAN relaxation (135 atoms): 3,055 s on 16 vCPUs (Intel Xeon).", "r²SCAN single point, with a search for lower electronic states, in the DFT code, 3 runs (135 to 432 atoms): 45 to 174 s each on one H100.", "PBEsol single point, with a search for lower electronic states, in the DFT code, 3 runs (135 to 432 atoms): 21 to 68 s each on one H100.", "rev-vdW-DF2 stresses of the perfect crystal, for its lattice, in the DFT code (3 atoms): 36 s on 16 vCPUs (Intel Xeon).", "rev-vdW-DF2 single point, with a search for lower electronic states, in the DFT code, 2 runs (81 atoms): 112 to 207 s each on 8 vCPUs (AMD EPYC, Intel Xeon).", "rev-vdW-DF2 single point, with a search for lower electronic states, in the DFT code, 2 runs (432 atoms): 21 to 34 s each on one H100."]}